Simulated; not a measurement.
{"formula": "Fe2Si3", "space_group": "P-4c2", "property": "band gap and magnetic moments under pressure", "method": {"name": "r²SCAN, from cells of slightly less and more volume with the shape and atoms relaxed, at 0 K", "program": "dft", "known_error": "In our tests of r²SCAN on nine mostly stiff crystals without moments, the gap's dE/d ln V was on average 1.0 eV from the measured one and its dE/dP 7 meV per GPa, though a soft crystal's error per GPa can be many times that, and those tests say nothing of a magnet's slopes."}, "notes": ["The remaining notes are on the crystal's structure and ground state.", "r²SCAN puts the magnetic metals Cr, Fe and Co too low in energy beside many of their compounds, so one that has been made can seem unstable, most of all where that element is among its competing phases.", "r²SCAN can choose the wrong magnetic order, or give one to a crystal that really has none."], "caution": "Some of these results are doubtful; see the notes after them.", "structure": {"cell": {"a": 5.286, "c": 8.384}, "sites": [["Fe", "2a", 0, 0, 0.25], ["Fe", "2d", 0.5, 0.5, 0], ["Fe", "4i", 0, 0.5, 0.1289], ["Si", "4e", 0.3252, 0.3252, 0.25], ["Si", "8j", 0.1474, 0.2912, 0.9098]], "relaxed_in": "r²SCAN", "starting_structure": "a guess, made by putting other elements into a known structure and scaling its cell"}, "values": {"gap_slope_with_pressure_meV_per_GPa": null, "gap_slope_with_log_volume_eV": null, "least_direct_gap_slope_with_log_volume_eV": null, "log_moment_slope_with_log_volume": 22.7, "hydrostatic_bulk_modulus_GPa": 163}, "ground_state": {"method": "r²SCAN", "program": "dft", "energy_above_hull_meV_per_atom": 106, "band_gap_eV": 0.26, "magnetic_order": "ferrimagnetic"}, "notes_on_the_results": {"notes": ["With 1% less and more volume (steps of 0.01 in ln V), and the shape and atoms relaxed, in the same magnetic order, the pressure changes by +1.68 and −1.59 GPa, which is a bulk modulus of 163 GPa. Each 1% of volume changes a by 0.30% and c by 0.40%.", "The r²SCAN gap changes by +7 meV when squeezed and by +9 meV when stretched. Those make no single slope. The squeezed side alone gives a dE/d ln V of −0.66 eV and the stretched side 0.91, and neither counts as a result.", "The least direct gap changes by −17 meV when squeezed and by +25 meV when stretched. Those make no single slope. The squeezed side alone gives a dE/d ln V of 1.70 eV and the stretched side 2.55, and neither counts as a result.", "The integral of the spin density's size, which is 0.23 μB per atom, changes by −24.69% when squeezed and by +20.74% when stretched, so d ln m/d ln V is 22.72.", "Its elastic constants didn't settle whether the structure is mechanically stable, and these results are for it with its symmetry kept.", "The remaining notes are on the crystal's structure and ground state.", "Another structure of this formula, one built by analogy with a form of Ru₂Si₃, in space group Pbcn, lies 26 meV per atom below the crystal.", "Calculated moments can open a gap as narrow as this crystal's in one that is really a metal, as r²SCAN's do in TaSe₂, though a real gap may also be wider."]}, "run_times": {"this_property": ["r²SCAN relaxation in a fixed cell, 6 runs (20 atoms, 150 k-points, spin-polarised): from 27 s (1 step) to 54 s (4 steps) on 16 vCPUs (AMD EPYC), summing to 3.6 min.", "r²SCAN single point with band energies, 2 runs (20 atoms, 150 k-points, spin-polarised): 30 s (bands at 78 k-points) and 33 s (bands at 79 k-points) on 16 vCPUs (AMD EPYC).", "Together these used 75 vCPU-minutes."]}}